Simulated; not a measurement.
{"formula": "NiMnTe6", "space_group": "R-3", "property": "relaxed structure and formation energy", "method": {"name": "r²SCAN", "program": "dft", "known_error": "On magnetic metals in our tests, it missed measured formation enthalpies by 0.08 eV per atom and volumes by 2% on average. Its competing phases and elements may have used any of our builds. Put on one zero, their energies agreed within 0.13 meV per atom in nine of ten, but about one magnetic run in fifty ended in another state."}, "notes": ["A learned potential took the relaxation's first steps, and DFT finished it. No distortion of lower symmetry was looked for, except any that an order of spins or orbitals brings, so the crystal may be unstable against one.", "The values with spin–orbit coupling rest on a further run, with no atom moved and the spins started along c. All the others leave it out.", "The hull is built from a list of measured and predicted phases of these elements, in the same method. Most of those were relaxed by a learned potential and then loosely by DFT, which in a few left the potential's cell as it was.", "In our tests the cohesive energies of 22 transition metals missed by 0.4 eV per atom on average, and a compound carries its elements' errors in proportion.", "The states at the Fermi level are averaged over about 0.1 eV.", "Our list of phases has no other structure of this formula, so none was compared.", "r²SCAN can give a metal moments that are too large, or that the real one lacks, and can choose the wrong order."], "values": {"formation_energy_eV_per_atom": -0.085, "energy_above_hull_meV_per_atom": 151, "cohesive_energy_eV_per_atom": 2.77, "band_gap_eV": 0.0, "states_at_fermi_level_per_eV_per_atom": 0.56, "unenhanced_sommerfeld_coefficient_mJ_per_K2_per_mol_of_atoms": 1.33, "density_g_per_cm3": 7.12, "volume_Å3_per_atom": 25.64, "magnetic_order": "antiferromagnetic", "kind_of_order_is_decided_in_this_method": true, "net_moment_μB_per_formula_unit": 0.0, "formation_energy_with_spin_orbit_eV_per_atom": -0.089, "band_gap_with_spin_orbit_eV": 0.0, "states_at_fermi_level_with_spin_orbit_per_eV_per_atom": 0.58, "dimensions_of_bonding": 3, "is_polar": false, "nearest_neighbours_Å": {"Ni–Te": 2.59, "Mn–Te": 2.74}, "neighbours": {"Ni": "6 Te at 2.59 Å [NiTe₆ octahedron, angles 84 to 96°]", "Mn": "6 Te at 2.74 Å [MnTe₆ octahedron, angles 80 to 100°]", "Te": "1 Ni at 2.59 Å, 1 Mn at 2.74 Å (Ni–Te–Mn 123°) and 1 Te at 3.17 Å"}, "lowest_mixture_of_other_formulas": [{"formula": "NiTe2", "space_group": "P-3m1", "share_of_atoms": 0.375, "formation_energy_eV_per_atom": -0.225, "structure_is_from": "the Materials Project"}, {"formula": "Te", "share_of_atoms": 0.375}, {"formula": "MnTe", "space_group": "P4/nmm", "share_of_atoms": 0.25, "formation_energy_eV_per_atom": -0.607, "structure_is_from": "our own calculations"}], "energy_above_that_mixture_meV_per_atom": 151}, "structure": {"cell": {"a": 6.736, "c": 15.662}, "sites": [["Ni", "3a", 0, 0, 0], ["Mn", "3b", 0, 0, 0.5], ["Te", "18f", 0.0208, 0.3227, 0.7522]], "relaxed_in": "r²SCAN", "before_relaxation": {"source": "a calculated one from the Alexandria database", "space_group": "R-3", "cell": {"a": 6.573, "c": 15.867}, "sites": [["Ni", "3a", 0, 0, 0], ["Mn", "3b", 0, 0, 0.5], ["Te", "18f", 0.0016, 0.3151, 0.7508]]}}, "notes_on_the_results": {"notes": ["Through its 6 Te, Ni shares corners with 6 Mn. Through its 6 Te, Mn shares corners with 6 Ni.", "The formation energy is relative to ferromagnetic fcc Ni, antiferromagnetic δ-Mn (lower in r²SCAN than its usual form) and trigonal Te.", "The MnTe in the mixture lies 49 meV per atom below its usual form, which is in space group P6_3/mmc (COD 1537607)."]}, "run_times": {"relaxation_and_ground_state": ["The learned potential PET-OMat, first guess at the structure, which DFT may not use (8 atoms): 18 s on 4 vCPUs (Intel Xeon).", "r²SCAN single point, 4 runs (spin-polarised): from 7 s (8 atoms, 98 k-points, light settings) to 22 s (16 atoms, 49 k-points, light settings) on 4 vCPUs, summing to 50 s.", "r²SCAN single point, 9 runs (spin-polarised): from 5 s (8 atoms, 98 k-points, light settings) to 27 s (16 atoms, 256 k-points) on 16 vCPUs (AMD EPYC), summing to 2.4 min.", "r²SCAN relaxation, 3 runs (spin-polarised): from 22 s (8 atoms, 6×6×6 k-mesh, 8 steps) to 26 s (8 atoms, 8×8×8 k-mesh, 5 steps) on 16 vCPUs (AMD EPYC), summing to 73 s.", "r²SCAN single point with band energies (16 atoms, 256 k-points, bands at 98 k-points, spin-polarised): 51 s on 16 vCPUs (AMD EPYC).", "r²SCAN single point with density of states (16 atoms, 49 k-points, 392-point k-mesh for the density of states, spin-polarised): 16 s on 16 vCPUs (AMD EPYC).", "r²SCAN+SOC single point with density of states (16 atoms, 49 k-points, 392-point k-mesh for the density of states): 55 s on 16 vCPUs (AMD EPYC).", "Together these used 95 vCPU-minutes."]}}